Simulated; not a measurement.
{"formula": "C9H7BN10", "space_group": "P-1", "property": "effective masses", "method": {"name": "r²SCAN+rVV10 without spin–orbit coupling or phonons, as the bare bands' conductivity masses, averaged over each edge's carriers at 300 K", "program": "The DFT code and BoltzTraP2 26.3.1"}, "notes": ["A carrier's mass is the harmonic mean over directions.", "The distance to the next band is the least at one k-point, among the states within 0.1 eV of the edge.", "A density-of-states mass gives the effective density of states at 300 K, and can lie under the conductivity mass where a band isn't parabolic.", "Coordinates of k are in the reciprocal axes of the conventional cell.", "The remaining notes are on the crystal's structure and ground state.", "In a crystal of molecules, the gap in r²SCAN+rVV10 was typically 35 to 45% narrower than by G₀W₀ in our tests."], "structure": {"cell": {"a": 7.05, "b": 8.084, "c": 11.448, "alpha": 104.58, "beta": 96.15, "gamma": 112.56}, "sites": [["C", "2i", 0.2218, 0.4037, 0.1055], ["C", "2i", 0.2286, 0.2269, 0.0677], ["C", "2i", 0.2326, 0.5018, 0.0228], ["C", "2i", 0.2432, 0.1487, 0.9494], ["C", "2i", 0.2467, 0.4264, 0.9003], ["C", "2i", 0.2507, 0.246, 0.8626], ["C", "2i", 0.2549, 0.5254, 0.8148], ["C", "2i", 0.2694, 0.4484, 0.6968], ["C", "2i", 0.2715, 0.2713, 0.664], ["H", "2i", 0.2098, 0.4624, 0.1991], ["H", "2i", 0.223, 0.1496, 0.1329], ["H", "2i", 0.2274, 0.6381, 0.0488], ["H", "2i", 0.2479, 0.0127, 0.9234], ["H", "2i", 0.2507, 0.6622, 0.8427], ["H", "2i", 0.2805, 0.5208, 0.6284], ["H", "2i", 0.2825, 0.2061, 0.5719], ["B", "2i", 0.2535, 0.9643, 0.6919], ["N", "2i", 0.0606, 0.8153, 0.7137], ["N", "2i", 0.1169, 0.2248, 0.3396], ["N", "2i", 0.2095, 0.8654, 0.2435], ["N", "2i", 0.2463, 0.6478, 0.4277], ["N", "2i", 0.2508, 0.7819, 0.4927], ["N", "2i", 0.2547, 0.9296, 0.5542], ["N", "2i", 0.2602, 0.1713, 0.7418], ["N", "2i", 0.2899, 0.2739, 0.3835], ["N", "2i", 0.3806, 0.9485, 0.2417], ["N", "2i", 0.4432, 0.9573, 0.7664]], "relaxed_in": "r²SCAN+rVV10", "starting_structure": "a measured one from the Crystallography Open Database"}, "values": {"electron_mass_mₑ": 11, "electron_masses_by_direction_mₑ": {"at 9° from [110]": 5.1, "at 3° from [1−10]": 24, "at 3° from the normal to the ab plane": 36}, "electron_density_of_states_mass_mₑ": 9.7, "effective_density_of_conduction_states_at_300_K_per_cm3": 7.6e+20, "conduction_bottom_at": "zone-boundary point k = (0, 0.5, −0.5)", "distance_to_the_next_conduction_band_eV": 0.22, "hole_mass_mₑ": 14, "hole_masses_by_direction_mₑ": {"at 13° from [1−10]": 9.9, "at 9° from [110]": 14, "at 13° from the normal to the ab plane": 27}, "hole_density_of_states_mass_mₑ": 9.9, "effective_density_of_valence_states_at_300_K_per_cm3": 7.9e+20, "valence_top_at": "near k = (0.36, −0.04, 0.01)", "distance_to_the_next_valence_band_eV": 0.01}, "ground_state": {"method": "r²SCAN+rVV10", "program": "dft", "energy_above_hull_meV_per_atom": 383, "magnetic_order": "none"}, "notes_on_the_results": {"notes": ["The remaining notes are on the crystal's structure and ground state.", "Its volume ends 5% smaller than in the measured structure from which it began. The calculation leaves out thermal and zero-point expansion."], "on_the_method": {"known_error": "We have no test on crystals of molecules or on bands as narrow as its electrons' and holes', whose masses depend strongly on the functional, and whose real carriers often hop as small polarons."}}, "run_times": {"this_property": ["r²SCAN+rVV10 single point with band energies, 5 runs (54 atoms, 18 k-points): from 8 s (bands at 2 k-points) to 84 s (bands at 320 k-points) on 16 vCPUs, summing to 3.3 min.", "BoltzTraP2, band interpolation and Boltzmann transport (54 atoms, 9 bands, 312 irreducible k-points): 4 s on 4 vCPUs (AMD EPYC).", "Together these used 53 vCPU-minutes."]}}